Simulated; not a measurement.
{"formula": "Pd5SnTe2", "space_group": "I4/mmm", "property": "relaxed structure and formation energy", "method": {"name": "r²SCAN+rVV10", "program": "dft", "known_error": "On layered crystals in our tests, it missed measured formation enthalpies by 0.08 eV per atom and volumes by 1.9% on average. Its competing phases and elements may have used any of our builds. Put on one zero, their energies agreed within 0.13 meV per atom in nine of ten, but about one magnetic run in fifty ended in another state."}, "notes": ["A learned potential took the relaxation's first steps, and DFT finished it. No distortion of lower symmetry was looked for, except any that an order of spins or orbitals brings, so the crystal may be unstable against one.", "The values with spin–orbit coupling rest on a further run, with no atom moved. All the others leave it out.", "The hull is built from a list of measured and predicted phases of these elements, in the same method. Most of those were relaxed by a learned potential and then loosely by DFT, which in a few left the potential's cell as it was.", "In our tests the cohesive energies of 22 transition metals missed by 0.4 eV per atom on average, and a compound carries its elements' errors in proportion.", "The states at the Fermi level are averaged over about 0.1 eV.", "A label such as Pd1 counts that element's sites, in the structure's order.", "The formation energy is relative to fcc Pd (ferromagnetic in r²SCAN+rVV10, unlike the real metal; the moments lower that metal by about 10 meV per Pd atom), grey Sn and trigonal Te.", "Our list of phases has no other structure of this formula, so none was compared."], "structure": {"cell": {"a": 4.011, "c": 19.665}, "sites": [["Pd", "2a", 0, 0, 0], ["Pd", "8g", 0, 0.5, 0.1002], ["Sn", "2b", 0, 0, 0.5], ["Te", "4e", 0, 0, 0.1878]], "relaxed_in": "r²SCAN+rVV10", "before_relaxation": {"source": "a calculated one from the Alexandria database", "space_group": "I4/mmm", "cell": {"a": 4.072, "c": 19.707}, "sites": [["Pd", "2a", 0, 0, 0], ["Pd", "8g", 0, 0.5, 0.1014], ["Sn", "2b", 0, 0, 0.5], ["Te", "4e", 0, 0, 0.189]]}}, "values": {"formation_energy_eV_per_atom": -0.454, "energy_above_hull_meV_per_atom": 0, "cohesive_energy_eV_per_atom": 4.29, "band_gap_eV": 0.0, "states_at_fermi_level_per_eV_per_atom": 0.32, "unenhanced_sommerfeld_coefficient_mJ_per_K2_per_mol_of_atoms": 0.75, "density_g_per_cm3": 9.51, "volume_Å3_per_atom": 19.77, "magnetic_order": "none", "formation_energy_with_spin_orbit_eV_per_atom": -0.446, "band_gap_with_spin_orbit_eV": 0.0, "states_at_fermi_level_with_spin_orbit_per_eV_per_atom": 0.34, "dimensions_of_bonding": 2, "is_polar": false, "nearest_neighbours_Å": {"Pd–Te": 2.64, "Pd–Pd": 2.81, "Pd–Sn": 2.81}, "neighbours": {"Pd1": "8 Pd at 2.81 Å and 4 Sn at 2.84 Å [cuboctahedron]", "Pd2": "2 Te at 2.64 Å, 6 Pd (2 at 2.81 and 4 at 2.84 Å) and 2 Sn at 2.81 Å", "Sn": "12 Pd (8 at 2.81 and 4 at 2.84 Å) [cuboctahedron]", "Te": "4 Pd at 2.64 Å"}, "lowest_mixture_of_other_formulas": [{"formula": "Pd3Te2", "space_group": "R32", "share_of_atoms": 0.625, "formation_energy_eV_per_atom": -0.389, "structure_is_from": "OQMD"}, {"formula": "Pd2Sn", "space_group": "Pnma", "share_of_atoms": 0.375, "formation_energy_eV_per_atom": -0.557, "structure_is_from": "the Materials Project"}], "energy_above_that_mixture_meV_per_atom": -1}, "notes_on_the_results": {"notes": ["The strongest bonds, judged by their lengths, form layers, and the shortest contact between those is Te–Te at 3.75 Å.", "The relaxed crystal is itself among the listed phases, one from Alexandria.", "No lower state came from starting with parallel spins."]}, "run_times": {"relaxation_and_ground_state": ["The learned potential PET-MAD, first guess at the structure, which DFT may not use (8 atoms): 11 s on 4 vCPUs (Intel Xeon).", "r²SCAN+rVV10 single point, 3 runs (8 atoms): from 6 s (243 k-points, light settings) to 8 s (243 k-points, spin-polarised, light settings) on 4 vCPUs, summing to 22 s.", "r²SCAN+rVV10 single point (8 atoms, 243 k-points, spin-polarised, light settings): 6 s on 16 vCPUs (AMD EPYC).", "r²SCAN+rVV10 relaxation (8 atoms, 243 k-points, 9 steps): 18 s on 4 vCPUs (AMD EPYC 9R45).", "r²SCAN+rVV10 relaxation (8 atoms, 576 k-points, 5 steps): 18 s on 16 vCPUs (Intel Xeon).", "r²SCAN+rVV10 single point with band energies (8 atoms, 288 k-points, bands at 157 k-points): 6 s on 16 vCPUs (AMD EPYC).", "r²SCAN+rVV10 single point with density of states (8 atoms, 147 k-points, 1,176-point k-mesh for the density of states): 10 s on 4 vCPUs (AMD EPYC 9R45).", "r²SCAN+rVV10+SOC single point with density of states (8 atoms, 147 k-points, 1,176-point k-mesh for the density of states): 12 s on 16 vCPUs (AMD EPYC).", "Together these used 15 vCPU-minutes."]}}